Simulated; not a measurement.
{"formula": "MnHf(AsO4)2", "space_group": "I-4m2", "property": "lattice thermal conductivity", "of": {"temperature_K": 600}, "method": {"name": "the phonons' Boltzmann equation with three-phonon, four-phonon and isotope scattering but none by spins, and wave-like tunnelling between branches, on forces from r²SCAN+U", "program": "The DFT code, phono3py 4.13 and FourPhonon 1.3, with our own scripts for the force constants", "known_error": "In our test of r²SCAN near 300 K on 44 crystals that are bonded in three dimensions, it lay typically 13% above single crystals' measured values and 50% above polycrystals', and one in ten was off by a factor of 2. None of those was a metal or a magnet, or held hydrogen."}, "notes": ["The crystal is taken as perfectly ordered, and any mixing of its elements on one kind of site, as in a solid solution, would usually lower the conductivity, and greatly if their masses differ widely.", "The conductivity is a mean over directions, for the perfect lattice as it is at 0 K, whether or not that survives to this temperature.", "The force constants were fitted to the forces in 58 randomly displaced supercells, with Born charges found by perturbation theory with PBEsol+U, on the crystal as relaxed in that, with a U of 3.9 eV on Mn.", "The strongest bonds set the cubic forces' share, which says little of a loosely held atom.", "The carriers' medians are weighted by the heat that each mode carries, and that of the free path needn't be the product of the other two. These medians follow whichever modes still carry the heat, so more scattering can raise them.", "Branches are counted from the lowest at each wavevector.", "The phonons' mesh has 686 wavevectors, and a listed mode's share of the heat is that of all its equivalent wavevectors together. The modes nearest Γ also stand for the longer waves that the mesh misses, so their shares, and those of the lowest frequencies, depend on the mesh.", "Tunnelling between branches is in the conductivity, and is left out of the shares of the heat and of the medians.", "An element's sites are numbered in the order in which the structure lists them.", "The heat capacity and the diffusivity too are the vibrations' alone.", "Wavevectors q are in the reciprocal axes of the conventional cell.", "The values leave out spin–orbit coupling.", "The remaining notes are on the crystal's structure and ground state.", "In our tests on oxides of divalent Mn or Ni, the gap in r²SCAN with a U was mostly too narrow, by up to 1.8 eV.", "r²SCAN+U can choose the wrong magnetic order, or give one to a crystal that really has none."], "structure": {"cell": {"a": 6.764, "c": 6.135}, "sites": [["Mn", "2a", 0, 0, 0], ["Hf", "2c", 0, 0.5, 0.25], ["As", "2b", 0, 0, 0.5], ["As", "2d", 0, 0.5, 0.75], ["O", "8i", 0.192, 0, 0.6741], ["O", "8i", 0.3174, 0, 0.0615]], "relaxed_in": "r²SCAN+U (U = 1.7 eV on Mn)", "starting_structure": "a calculated one from the Alexandria database"}, "values": {"conductivity_W_per_m_K": 3.6, "conductivity_by_axis_W_per_m_K": {"a": 3.4, "b": 3.4, "c": 4.1}, "isotopically_pure_conductivity_W_per_m_K": 3.6, "conductivity_in_100_nm_grains_W_per_m_K": 3.0, "conductivity_by_axis_within_one_100_nm_grain_W_per_m_K": {"a": 2.8, "b": 2.8, "c": 3.4}, "frequency_below_which_heat_is_carried_in_100_nm_grains_cm-1": {"50%": 82, "90%": 231}, "percent_of_heat_by_the_lowest_three_branches_in_100_nm_grains": 71, "lattice_thermal_diffusivity_mm2_per_s": 1.1, "isochoric_heat_capacity_MJ_per_m3_K": 3.21, "heat_carriers": {"median_free_path_nm": 12, "median_speed_km_per_s": 3.1, "median_lifetime_ps": 3.9, "percent_of_heat_capacity_that_carries_half_the_heat": 0.96}, "frequency_below_which_heat_is_carried_cm-1": {"50%": 73, "90%": 193}, "percent_of_heat_by_frequency_cm-1": {"0 to 50": 27, "50 to 100": 42, "100 to 150": 14, "150 to 200": 7, "200 to 250": 2, "250 to 300": 2, "300 to 350": 1, "over 350": 4}, "percent_of_heat_by_branch": {"1": 33, "2": 22, "3": 21, "4": 2, "5": 2, "6": 4, "7 to 36": 15}, "modes_that_carry_the_most_heat": [{"branch": 1, "at": "q = (1/7, 0, 0)", "equivalent_wavevectors": 4, "frequency_cm-1": 17, "speed_km_per_s": 2.3, "lifetime_ps": 95, "percent_of_heat": 5.1}, {"branch": 3, "at": "q = (1/7, 0, 1/7)", "equivalent_wavevectors": 8, "frequency_cm-1": 73, "speed_km_per_s": 6.8, "lifetime_ps": 5.1, "percent_of_heat": 4.2}, {"branch": 1, "at": "q = (1/7, 0, 1/7)", "equivalent_wavevectors": 8, "frequency_cm-1": 32, "speed_km_per_s": 3.1, "lifetime_ps": 19, "percent_of_heat": 3.2}, {"branch": 2, "at": "q = (1/7, 0, 0)", "equivalent_wavevectors": 4, "frequency_cm-1": 25, "speed_km_per_s": 3.5, "lifetime_ps": 25, "percent_of_heat": 3.0}, {"branch": 3, "at": "q = (1/7, 0, 0)", "equivalent_wavevectors": 4, "frequency_cm-1": 47, "speed_km_per_s": 6.4, "lifetime_ps": 7.0, "percent_of_heat": 2.8}, {"branch": 3, "at": "q = (0, 0, 1/7)", "equivalent_wavevectors": 2, "frequency_cm-1": 61, "speed_km_per_s": 7.6, "lifetime_ps": 8.3, "percent_of_heat": 2.7}, {"branch": 3, "at": "q = (1/7, 1/7, 1/7)", "equivalent_wavevectors": 8, "frequency_cm-1": 81, "speed_km_per_s": 6.2, "lifetime_ps": 4.0, "percent_of_heat": 2.5}, {"branch": 2, "at": "q = (1/7, 0, 1/7)", "equivalent_wavevectors": 8, "frequency_cm-1": 42, "speed_km_per_s": 4.0, "lifetime_ps": 7.4, "percent_of_heat": 2.1}], "heat_capacity_weighted_anharmonic_linewidth_percent_of_frequency": 3.7, "cubic_forces_at_classical_thermal_displacements_percent_of_harmonic": 21, "four_phonon_percent_of_heat_carrying_phonons_scattering": 11, "tunnelling_percent_of_conductivity": 15}, "ground_state": {"method": "r²SCAN+U", "program": "dft", "energy_above_hull_meV_per_atom": 6, "magnetic_order": "antiferromagnetic"}, "notes_on_the_results": {"notes": ["The forces are those of the antiferromagnetic state that was calculated, at 0 K. Its spins then have less symmetry than the crystal, so the fit averages the force constants over their domains, and misses the harmonic forces by 0.8%. Heat that the spins carry is left out, and so is their scattering of phonons. That scattering would lower the lattice's part, above all where the spins are disordered. In our test at 300 K, MnF₂, MnO and MnTe, and NiO and Fe₂O₃ with a U, came out at 0.7 to 1.4 times their measured conductivities, but Cr₂O₃ at 3.4 times.", "The conductivity would be 12% higher without four-phonon scattering, and 1% higher in the relaxation-time approximation.", "Our own correction for the longest sound waves, which phono3py's mesh samples poorly, gives 11% of the conductivity.", "The grains' walls are taken to scatter every phonon. The conductivity in grains includes 0.56 W/(m K) of tunnelling, which was calculated again with the walls' scattering added to the modes' widths. The values by axis within one grain include tunnelling.", "Tunnelling isn't calculated again for the mean values without four-phonon scattering and with one isotope of each element, but is held at 0.55 W/(m K).", "By the fitted force constants, the lowest optical mode at Γ is 93 cm⁻¹, moving the atoms mostly perpendicular to c, with 100% of its kinetic energy on O (54% on O1 and 46% on O2); and the lowest mode of the waves that double the cell, at the zone-boundary point q = (0, 0, 1), is 75 cm⁻¹, moving the atoms mostly perpendicular to c, with 46% of its kinetic energy on Hf, 25% on As (14% on As2 and 11% on As1), 16% on O (10% on O2) and 13% on Mn. A mode can be low because its atoms are heavy, so these shares needn't show which atom is held most loosely.", "A separate calculation of its harmonic spectrum, by frozen waves, found no imaginary mode at its own wavevectors."]}, "run_times": {"this_property": ["Drawing of randomly displaced supercells: 3 s on 4 vCPUs (AMD EPYC).", "r²SCAN+U single point, 62 runs (spin-polarised): from 15 s (72 atoms, 4 k-points) to 83 s (72 atoms, 12 k-points) on 16 vCPUs (AMD EPYC), summing to 41 min.", "PBEsol+U single point (24 atoms, 32 k-points, spin-polarised): 25 s on 4 vCPUs (AMD EPYC).", "PBEsol+U single point (24 atoms, 144 k-points, spin-polarised): 20 s on 16 vCPUs (AMD EPYC).", "PBEsol+U relaxation (24 atoms, 32 k-points, spin-polarised, 6 steps): 20 s on 16 vCPUs (AMD EPYC).", "PBEsol+U single point with band energies, 2 runs (24 atoms, 144 k-points, spin-polarised): 21 s (bands at 15 k-points) and 39 s (bands at 57 k-points) on 16 vCPUs (AMD EPYC).", "PBEsol+U DFPT permittivity and Born charges with their ground state (24 atoms, 48 k-points, further k-points of its own for the field's response, spin-polarised): 1.9 min on 16 vCPUs (AMD EPYC).", "phono3py and FourPhonon, phonon Boltzmann transport with three-phonon scattering and randomly sampled four-phonon processes, after a fit of force constants to given forces (12 atoms, 686 three-phonon q-points): 3.2 min on 16 vCPUs (AMD EPYC).", "Together these used 13 vCPU-hours."]}}